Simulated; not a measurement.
{"material": "amorphous In₅₀Ga₃₁W₁₉ oxide", "nominal_atomic_percent": {"Ga": 11.13, "In": 17.95, "O": 64.09, "W": 6.82}, "how_its_cells_were_made": "The learned potential PET-MAD-S 1.6 cooled 6 melts of about 102 atoms (starting temperature 2900 to 3600 K) at 64 to 80 K/ps, with its pressure corrected to DFT's, to 45% of their starting temperature, and then to 300 K in a few ps. VASP, in r²SCAN+rVV10 without spin, then relaxed each glass's atoms and volume at 0 K. Springs kept the hot anions from pairing. So fast a quench leaves more disorder than a real glass has, and the composition may really crystallise or unmix.", "cell": "Number 6 of 6. One cell's values scatter about the glass's.", "atoms_in_the_cell": {"Ga": 11, "In": 19, "O": 66, "W": 7}, "structure": {"method": "A learned potential's quench, last relaxed in r²SCAN+rVV10 by our DFT code.", "cubic_cell_side_angstrom": 11.043, "positions_angstrom": {"Ga": [[1.78, 10.1, 10.05], [2.66, 2.13, 0.23], [8.96, 1.42, 5.77], [7.07, 1.04, 8.26], [1.07, 10.94, 1.81], [0.1, 4.49, 6.86], [7.76, 4.3, 5.42], [8.33, 9.44, 4.66], [9.39, 6.86, 10.17], [4.79, 3.3, 8.85], [5.78, 10.73, 5.59]], "In": [[9.78, 8.71, 1.57], [8.54, 3.69, 8.59], [3.68, 1.54, 3.3], [9.2, 6.96, 6.79], [10.05, 9.79, 7.89], [4.13, 8.53, 9.36], [9.92, 2.5, 2.79], [3.58, 0.49, 7.28], [2.43, 9.47, 4.45], [7.38, 8.93, 9.58], [1.63, 4.55, 2.84], [8.85, 0.69, 0.24], [0.02, 1.52, 8.81], [6.27, 2.7, 0.43], [3.72, 4.12, 6.05], [7.03, 6.49, 1.4], [6.91, 1.6, 3.37], [1.55, 7.26, 0.93], [4.55, 4.64, 2.26]], "O": [[4.73, 10.78, 1.99], [2.52, 8.52, 10.69], [6.02, 4.49, 6.06], [10.92, 3.71, 1.13], [10.83, 3.64, 8.5], [0.0, 6.22, 7.65], [4.68, 6.84, 5.73], [3.96, 10.16, 5.74], [3.04, 7.21, 8.09], [4.58, 5.01, 8.07], [5.74, 0.1, 7.44], [3.19, 10.32, 8.87], [7.63, 7.13, 10.61], [10.42, 6.65, 5.1], [6.24, 8.35, 2.09], [8.2, 10.77, 8.92], [5.83, 6.11, 3.3], [7.2, 5.41, 8.49], [0.79, 8.62, 7.63], [1.02, 10.5, 5.56], [5.78, 7.73, 8.3], [2.89, 5.73, 1.63], [2.26, 0.04, 3.18], [2.38, 1.94, 5.03], [0.76, 9.14, 1.98], [8.12, 2.29, 1.69], [9.11, 8.28, 3.49], [9.09, 7.97, 8.66], [2.48, 2.73, 1.95], [2.14, 0.35, 0.33], [10.7, 4.31, 3.6], [10.4, 1.12, 4.4], [1.6, 1.29, 7.44], [5.3, 2.62, 2.34], [10.21, 0.68, 7.0], [11.03, 2.93, 5.94], [6.03, 4.78, 0.79], [7.73, 0.09, 5.21], [1.33, 2.7, 10.13], [1.89, 5.13, 6.54], [8.26, 2.72, 4.53], [6.56, 2.68, 9.27], [4.22, 2.75, 10.52], [1.98, 7.66, 5.38], [10.51, 0.77, 1.61], [6.63, 0.61, 0.23], [4.08, 2.52, 7.37], [7.98, 2.21, 7.17], [0.07, 10.6, 9.58], [7.2, 6.73, 6.14], [9.48, 5.02, 10.09], [9.07, 4.74, 6.71], [5.62, 9.27, 10.67], [1.17, 5.48, 10.49], [3.42, 4.25, 4.02], [9.1, 8.97, 6.24], [9.07, 6.48, 1.79], [3.88, 8.2, 3.47], [6.39, 9.0, 4.8], [7.36, 10.69, 2.65], [9.45, 2.24, 10.02], [0.5, 6.45, 2.62], [10.73, 7.73, 11.01], [5.3, 1.18, 4.59], [8.32, 5.31, 3.96], [8.34, 9.69, 0.45]], "W": [[0.1, 4.13, 10.45], [1.61, 7.14, 7.05], [0.84, 1.26, 5.68], [6.02, 6.1, 7.4], [6.19, 10.09, 1.34], [9.89, 6.12, 3.48], [5.32, 7.58, 4.24]]}}, "density": {"method": "The volume that VASP's r²SCAN+rVV10 gave after the learned potential's quench.", "known_error": "It was 4% from the measured density (root mean square) in 45 oxide glasses and dense films.", "g_per_cm3": 6.52}, "thermal_conductivity": {"method": "Calculated by the harmonic theory of Allen and Feldman, in r²SCAN+rVV10 without spin, by our plane-wave PAW DFT code. That relaxed the cell's atoms again at its volume, to 0.003 eV/Å, and found its force constants by perturbation theory, at 500 eV and Γ. They were interpolated to 4×4×4 wavevectors, with the long-ranged forces of the Born charges. A mode's diffusivity sums its couplings to the others by the heat flux, and we gave that sum's delta function a Gaussian's standard deviation of 1 meV, which is four spacings of the lower half of the modes. The modes have Bose–Einstein statistics, and the structure is frozen at every temperature. Anharmonicity, the long free paths of sound waves, any electrons' heat and a film's interfaces are left out.", "known_error": "It usually reads low, and it failed its check on films. For about 55 bulk oxide glasses at room temperature, it gave a median 0.8 of the measured value, and 0.65 to 1.1 for eight in ten. About a quarter of those were measured as diffusivities, which we multiplied by our own heat capacities. For 19 oxide and nitride films the median was 0.8 too, but that range was 0.5 to 1.6, and it predicted the changes between one laboratory's films no better than assuming none. In–Zn and In–Ga–Zn oxides read 0.45 to 0.75, and no oxide of Hf or Zr could be checked. Other temperatures are nearly unchecked, and the cold values can be much lower still, as Si₃N₄'s was at 100 K.", "at_300_k_w_per_m_k": 0.677, "along_x_y_and_z_at_300_k_w_per_m_k": [0.66, 0.706, 0.664], "by_temperature_w_per_m_k": {"100 K": 0.385, "150 K": 0.501, "200 K": 0.58, "250 K": 0.636, "300 K": 0.677, "400 K": 0.727, "500 K": 0.756, "600 K": 0.773}}, "dielectric_response": {"method": "Perturbation theory in r²SCAN+rVV10 by our DFT code, on a shifted 2×2×2 mesh, with the ions' part from the harmonic modes at Γ. One soft mode can dominate that part in a cell.", "known_error": "These weren't themselves checked against measurements. In 356 oxide cells both constants were a median 2% above those of a method in VASP, whose static constant erred by about 25% against measured oxides. That one was 1.6 to 1.8 times too high for five of nine films with much La or Zr, and only 0.4 to 0.6 of the four highest measured constants, those of Nb₂O₅, SrTa₂O₆, LaLuO₃ and a bismuth borate.", "electronic_dielectric_constant": 4.09, "static_dielectric_constant": 16.0, "mean_born_charges_e": {"Ga": 3.06, "In": 3.4, "O": -2.09, "W": 5.64}}, "run_times": ["r²SCAN+rVV10 relaxation, perturbation theory with a field and Allen–Feldman sums in our DFT code (103 atoms): 681 s on 16 vCPUs (AMD EPYC)."]}